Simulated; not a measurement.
{"material": "amorphous Si₃₀Te₅₀S₂₀", "nominal_atomic_percent": {"S": 20.0, "Si": 30.0, "Te": 50.0}, "how_its_cells_were_made": "A learned potential (a NEP) cooled 6 melts of about 100 atoms (starting temperature 1200 K) at 0.7 K/ps, under 0.3 GPa, and another, PET-MAD, annealed them. VASP, in r²SCAN+rVV10 without spin, then relaxed each glass's atoms and volume at 0 K. The melts were cooled under a load, which was chosen to bring six trial glasses near their measured densities. So fast a quench leaves more disorder than a real glass has, and the composition may really crystallise or unmix.", "cell": "Number 3 of 6. One cell's values scatter about the glass's.", "atoms_in_the_cell": {"S": 20, "Si": 30, "Te": 50}, "structure": {"method": "A learned potential's quench, last relaxed in r²SCAN+rVV10 by our DFT code.", "cubic_cell_side_angstrom": 15.032, "positions_angstrom": {"S": [[0.59, 4.15, 2.64], [12.86, 5.19, 4.23], [3.66, 4.88, 4.28], [6.42, 7.8, 8.77], [7.89, 9.77, 2.97], [8.24, 11.4, 13.16], [10.52, 1.78, 5.57], [6.95, 2.16, 11.89], [9.47, 3.71, 14.0], [6.58, 2.63, 0.72], [13.14, 1.18, 11.58], [14.81, 3.66, 14.52], [6.7, 6.89, 5.36], [8.0, 13.93, 10.96], [10.5, 7.47, 3.02], [3.53, 7.41, 6.73], [5.65, 14.75, 13.56], [9.69, 8.48, 14.62], [9.14, 14.88, 13.82], [5.06, 4.7, 7.58]], "Si": [[7.47, 0.21, 12.58], [0.5, 13.03, 7.73], [2.39, 10.65, 1.31], [7.61, 9.26, 7.65], [9.37, 8.86, 4.15], [6.66, 1.56, 2.58], [5.53, 6.77, 7.16], [7.63, 7.86, 14.5], [8.89, 11.31, 1.79], [1.26, 13.44, 0.19], [14.08, 6.79, 11.42], [11.79, 6.99, 4.66], [8.25, 3.98, 0.72], [8.39, 1.46, 5.85], [3.39, 5.29, 6.4], [14.44, 1.55, 14.6], [13.17, 0.93, 9.45], [14.26, 5.82, 2.71], [15.02, 0.72, 12.49], [1.9, 1.96, 11.69], [12.6, 9.11, 9.95], [9.52, 10.62, 14.68], [10.6, 1.7, 7.71], [9.27, 13.17, 12.51], [12.9, 4.64, 14.41], [8.51, 7.83, 6.04], [1.55, 5.1, 4.29], [4.16, 9.25, 13.32], [4.99, 1.38, 12.39], [11.17, 3.28, 0.24]], "Te": [[3.6, 0.57, 10.46], [7.04, 3.13, 4.53], [11.61, 12.55, 11.93], [8.77, 0.07, 2.49], [3.76, 10.58, 9.34], [5.86, 9.57, 0.2], [8.17, 2.13, 8.27], [13.34, 6.8, 0.6], [1.05, 4.4, 6.65], [10.01, 3.59, 2.47], [0.5, 0.32, 8.79], [12.79, 11.2, 8.64], [13.81, 12.85, 5.87], [4.62, 7.04, 12.21], [1.27, 0.77, 1.07], [14.24, 0.33, 4.93], [7.06, 13.04, 1.72], [4.18, 11.39, 11.92], [13.36, 9.01, 4.98], [13.79, 9.15, 12.22], [4.63, 0.22, 2.6], [12.17, 5.25, 12.08], [3.83, 10.04, 3.36], [3.63, 12.57, 0.26], [1.17, 3.92, 10.22], [2.17, 10.65, 5.41], [0.77, 7.53, 3.75], [6.85, 13.05, 7.86], [3.42, 2.97, 13.48], [10.87, 10.64, 5.25], [2.79, 13.28, 6.41], [2.04, 8.76, 14.68], [12.15, 0.95, 0.35], [0.91, 10.92, 9.05], [13.86, 7.13, 8.95], [11.16, 11.96, 2.75], [1.99, 0.04, 4.39], [8.88, 10.68, 9.26], [6.92, 6.09, 1.07], [12.49, 3.16, 8.47], [6.26, 10.89, 6.27], [11.26, 14.5, 8.69], [11.81, 11.71, 14.6], [7.34, 7.4, 12.07], [7.94, 14.06, 5.36], [1.32, 5.95, 12.08], [0.44, 13.29, 12.83], [10.19, 8.48, 10.4], [10.5, 6.46, 6.77], [0.22, 11.8, 1.86]]}}, "density": {"method": "The volume that VASP's r²SCAN+rVV10 gave after the learned potential's quench.", "known_error": "It was about 4% under the measured density in 32 chalcogenide glasses and films.", "g_per_cm3": 3.84}, "thermal_conductivity": {"method": "Calculated by the harmonic theory of Allen and Feldman, in r²SCAN+rVV10 without spin, by our plane-wave PAW DFT code. That relaxed the cell's atoms again at its volume, to 0.003 eV/Å, and found its force constants by perturbation theory, at 300 eV and Γ. They were interpolated to 4×4×4 wavevectors, with the long-ranged forces of the Born charges. A mode's diffusivity sums its couplings to the others by the heat flux, and we gave that sum's delta function a Gaussian's standard deviation of 0.45 meV, which is four spacings of the lower half of the modes. The modes have Bose–Einstein statistics, and the structure is frozen at every temperature. Anharmonicity, the long free paths of sound waves, any electrons' heat and a film's interfaces are left out.", "known_error": "It usually reads low, and it failed its check on changes. For about 35 chalcogenide glasses and films at room temperature, it gave a median of about 0.75 of the measured value, and 0.6 to 1.15 for eight in ten. Most bulk selenides read about 0.7, as did Ge₂Sb₂Te₅, the best-measured film, while one laboratory's films and two Te-rich glasses mostly read high. It followed the changes among bulk Ge–Ga–Se glasses, but among like tellurides it did worse than assuming none. Other temperatures are unchecked, and many such glasses soften or crystallise below 600 K.", "at_300_k_w_per_m_k": 0.119, "along_x_y_and_z_at_300_k_w_per_m_k": [0.15, 0.0961, 0.109], "by_temperature_w_per_m_k": {"100 K": 0.104, "150 K": 0.111, "200 K": 0.115, "250 K": 0.117, "300 K": 0.119, "400 K": 0.12, "500 K": 0.121, "600 K": 0.121}}, "dielectric_response": {"method": "Perturbation theory in r²SCAN+rVV10 by our DFT code, on one shifted k-point, with the ions' part from the harmonic modes at Γ. One soft mode can dominate that part in a cell.", "known_error": "These weren't checked against measurements, and defect levels in a quenched cell's gap can inflate them. In 99 chalcogenide cells the electronic constant was a median 6% above that of a method in VASP, and the static one 9%. In this cell, the program warned that the k-points may be too few for this response.", "electronic_dielectric_constant": 7.45, "static_dielectric_constant": 10.5, "mean_born_charges_e": {"S": -1.58, "Si": 2.09, "Te": -0.62}}, "run_times": ["r²SCAN+rVV10 relaxation, perturbation theory with a field and Allen–Feldman sums in our DFT code (100 atoms): 1,023 s on 16 vCPUs (AMD EPYC)."]}